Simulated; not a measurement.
{"series": "Hyperfine couplings: single H atoms in oxygen vacancies in amorphous In–Zn oxide (In:Zn = 2:1)", "what_changes": "the site", "about": "These values are gathered from the members' own records, and the series may have further members that aren't given here. A pair of members is compared in the methods that have both. The methods disagree on it if two put it in opposite orders, each by more than any stated margin, and it's otherwise too close to tell if one is within that margin. Signs are counted likewise. A percentage is null where the mean size is within the margin. Agreement between methods doesn't show that they're right.", "quantities": [{"quantity": "the standard deviation of the whole ESR pattern at charge 0 (with one electron trapped on metals), in mT", "methods_and_checks": ["Plane-wave PAW DFT in VASP 6.6.1, with the potentials In_d, Ga_d_GW, Zn, O and H, at 450 eV, in a periodic amorphous cell of about 72 metal atoms, made self-consistent at the one k-point (¼, ¼, ¼). Each run begins with a rough one in PBEsol, which in a charged cell gives a BRMIX warning, as it starts from neutral atoms. Every run is a single point at a structure that r²SCAN relaxed in our DFT code, in a cell that a learned potential had quenched. A defect's structure is a minimum from a search about one site. It needn't be the lowest there, nor its charge the stable one. The cell has one defect for about 100 O, and a uniform background cancels any charge. Its O are matched to the perfect film's by the least movement, which also names any vacant site, and a distance from the defect is from the nearest of that site and its H. r²SCAN and LAK are meta-GGAs, and HSE06 is a screened hybrid. A hyperfine coupling, as ESR or ENDOR sees it, is between the cell's one unpaired electron and a nucleus, with the atoms at rest, scalar relativity and no spin–orbit coupling. It has an isotropic (Fermi contact) part and a dipolar one, and its principal values include both. The core's polarisation is included for O, and left out for the metals. The nuclear g-factors are 5.586 for ¹H, −0.758 for ¹⁷O, 1.231 for ¹¹⁵In, 1.344 for ⁶⁹Ga and 0.350 for ⁶⁷Zn, from PySCF's table. An atom's spin is that within its own sphere, so the atoms' spins add up to less than one, and H's small sphere holds only about 37% of a neutral H atom's. The spread is the share of the atoms over which the spin lies, by the participation ratio of their spins' sizes. The pattern's standard deviation is that in field of all the ESR lines together, resolved splittings included, from the couplings of all the cell's In, Ga and H, taken as those isotopes, over all directions, at a g of 2 and in a much greater field. It isn't one line's width, and where one nucleus gives most of it, ESR may see separate lines. In, Ga and Zn count as bonded to O within 2.65, 2.35 and 2.5 Å, and to H within 2.45, 2.2 and 2.25, and H to O within 1.3. Such a form is almost never the stable one, and many sites have none. Of about 2,100, 99% lay over the mean of the two neighbouring charges in HSE06, and a neutral H atom by 1.7 to 3.2 eV. In eight small radicals in r²SCAN, each element's largest principal values were on average within 3% of those of PySCF with all electrons. In another, whose spin lies in a p orbital of O, r²SCAN's isotropic part there was 50% too large, and HSE06's 4%. At a Zn with spin in its d shell, the core's term that is left out can exceed the isotropic coupling. In six defects' cells in r²SCAN, four k-points moved the largest isotropic coupling by at most 3%, though in three the gap closed, so a larger cell, which wasn't tried, might not hold the electron so. LAK's and HSE06's values are at r²SCAN's structure, and would differ at their own. No second code has repeated a film. Against the largest principal values at ten nuclei, of interstitial Zn in ZnSe, H in CaF₂, muonium in MgO and the radicals ZnH, GaO and InO, HSE06's median miss was 5%, with eight within 30%, which passes our bars of 15% and three quarters. r²SCAN's was 5%, and LAK's 6%. But the only Ga and In among them, in GaO and InO, were 46 and 68% too small in HSE06, 30 and 44% in r²SCAN, and 10 and 12% in LAK. We found no measured coupling of a vacancy, or in a film."], "members": [{"member": "cell 1, site 102", "note": "Its form is shallow in r²SCAN, and may ionise in a larger cell.", "r²SCAN": 253.4, "LAK": 259.1, "HSE06": 266.7}, {"member": "cell 2, site 166", "note": "Its form is shallow in r²SCAN, and may ionise in a larger cell. Its form relaxes to another structure in HSE06."}, {"member": "cell 5, site 141", "note": "Its form is shallow in r²SCAN, and may ionise in a larger cell. Its form is a separate and much higher structure.", "r²SCAN": 407.6, "LAK": 437.1, "HSE06": 441.1}, {"member": "cell 5, site 150", "note": "Its form is shallow in r²SCAN, and may ionise in a larger cell. Its form relaxes to another structure in HSE06.", "r²SCAN": 346.0, "LAK": 368.5, "HSE06": 359.1}, {"member": "cell 5, site 156", "note": "Its form is shallow in r²SCAN, and may ionise in a larger cell.", "r²SCAN": 242.0, "LAK": 249.0, "HSE06": 265.5}, {"member": "cell 6, site 154", "note": "Its form is a separate and much higher structure. Its form relaxes to another structure in HSE06, and ionises."}, {"member": "cell 6, site 77", "note": "Its form is shallow in r²SCAN, and may ionise in a larger cell."}, {"member": "cell 7, site 121", "note": "Its form is shallow in r²SCAN, and may ionise in a larger cell. Its form lies over another that a wider search found at its site.", "r²SCAN": 458.9, "LAK": 474.9, "HSE06": 482.5}, {"note": "Its form is shallow in r²SCAN, and may ionise in a larger cell.", "r²SCAN": 497.5, "LAK": 525.7, "HSE06": 531.7}, {"member": "cell 7, site 78", "note": "Its form is shallow in r²SCAN, and may ionise in a larger cell. Its form lies over another that a wider search found at its site.", "r²SCAN": 260.8, "LAK": 268.1, "HSE06": 278.6}, {"member": "cell 7, site 78, from a later search", "note": "Its form relaxes to another structure in HSE06."}]}, {"quantity": "¹H's isotropic coupling at an H that isn't a hydroxyl's at charge 0 (with one electron trapped on metals), in MHz", "methods_and_checks": ["Plane-wave PAW DFT in VASP 6.6.1, with the potentials In_d, Ga_d_GW, Zn, O and H, at 450 eV, in a periodic amorphous cell of about 72 metal atoms, made self-consistent at the one k-point (¼, ¼, ¼). Each run begins with a rough one in PBEsol, which in a charged cell gives a BRMIX warning, as it starts from neutral atoms. Every run is a single point at a structure that r²SCAN relaxed in our DFT code, in a cell that a learned potential had quenched. A defect's structure is a minimum from a search about one site. It needn't be the lowest there, nor its charge the stable one. The cell has one defect for about 100 O, and a uniform background cancels any charge. Its O are matched to the perfect film's by the least movement, which also names any vacant site, and a distance from the defect is from the nearest of that site and its H. r²SCAN and LAK are meta-GGAs, and HSE06 is a screened hybrid. A hyperfine coupling, as ESR or ENDOR sees it, is between the cell's one unpaired electron and a nucleus, with the atoms at rest, scalar relativity and no spin–orbit coupling. It has an isotropic (Fermi contact) part and a dipolar one, and its principal values include both. The core's polarisation is included for O, and left out for the metals. The nuclear g-factors are 5.586 for ¹H, −0.758 for ¹⁷O, 1.231 for ¹¹⁵In, 1.344 for ⁶⁹Ga and 0.350 for ⁶⁷Zn, from PySCF's table. An atom's spin is that within its own sphere, so the atoms' spins add up to less than one, and H's small sphere holds only about 37% of a neutral H atom's. The spread is the share of the atoms over which the spin lies, by the participation ratio of their spins' sizes. The pattern's standard deviation is that in field of all the ESR lines together, resolved splittings included, from the couplings of all the cell's In, Ga and H, taken as those isotopes, over all directions, at a g of 2 and in a much greater field. It isn't one line's width, and where one nucleus gives most of it, ESR may see separate lines. In, Ga and Zn count as bonded to O within 2.65, 2.35 and 2.5 Å, and to H within 2.45, 2.2 and 2.25, and H to O within 1.3. Such a form is almost never the stable one, and many sites have none. Of about 2,100, 99% lay over the mean of the two neighbouring charges in HSE06, and a neutral H atom by 1.7 to 3.2 eV. In eight small radicals in r²SCAN, each element's largest principal values were on average within 3% of those of PySCF with all electrons. In another, whose spin lies in a p orbital of O, r²SCAN's isotropic part there was 50% too large, and HSE06's 4%. At a Zn with spin in its d shell, the core's term that is left out can exceed the isotropic coupling. In six defects' cells in r²SCAN, four k-points moved the largest isotropic coupling by at most 3%, though in three the gap closed, so a larger cell, which wasn't tried, might not hold the electron so. LAK's and HSE06's values are at r²SCAN's structure, and would differ at their own. No second code has repeated a film. Against the largest principal values at ten nuclei, of interstitial Zn in ZnSe, H in CaF₂, muonium in MgO and the radicals ZnH, GaO and InO, HSE06's median miss was 5%, with eight within 30%, which passes our bars of 15% and three quarters. r²SCAN's was 5%, and LAK's 6%. But the only Ga and In among them, in GaO and InO, were 46 and 68% too small in HSE06, 30 and 44% in r²SCAN, and 10 and 12% in LAK. We found no measured coupling of a vacancy, or in a film."], "members": [{"note": "Its form is shallow in r²SCAN, and may ionise in a larger cell.", "r²SCAN": 229.0, "LAK": 211.0, "HSE06": 215.0}, {"note": "Its form is shallow in r²SCAN, and may ionise in a larger cell. Its form relaxes to another structure in HSE06."}, {"note": "Its form is shallow in r²SCAN, and may ionise in a larger cell. Its form is a separate and much higher structure.", "LAK": 36.0}, {"note": "Its form is shallow in r²SCAN, and may ionise in a larger cell. Its form relaxes to another structure in HSE06.", "r²SCAN": 190.0, "LAK": 174.0, "HSE06": 178.0}, {"note": "Its form is shallow in r²SCAN, and may ionise in a larger cell.", "LAK": 25.0, "HSE06": 25.0}, {"note": "Its form is a separate and much higher structure. Its form relaxes to another structure in HSE06, and ionises."}, {"note": "Its form is shallow in r²SCAN, and may ionise in a larger cell."}, {"note": "Its form is shallow in r²SCAN, and may ionise in a larger cell. Its form lies over another that a wider search found at its site.", "r²SCAN": 49.0, "LAK": 48.0}, {"note": "Its form is shallow in r²SCAN, and may ionise in a larger cell.", "r²SCAN": 36.0, "LAK": 37.0, "HSE06": 27.0}, {"note": "Its form is shallow in r²SCAN, and may ionise in a larger cell. Its form lies over another that a wider search found at its site.", "r²SCAN": 55.0, "LAK": 40.0, "HSE06": 44.0}, {"note": "Its form relaxes to another structure in HSE06."}]}, {"quantity": "¹¹⁵In's isotropic coupling at the metal with the most spin at charge 0 (with one electron trapped on metals), in MHz", "methods_and_checks": ["Plane-wave PAW DFT in VASP 6.6.1, with the potentials In_d, Ga_d_GW, Zn, O and H, at 450 eV, in a periodic amorphous cell of about 72 metal atoms, made self-consistent at the one k-point (¼, ¼, ¼). Each run begins with a rough one in PBEsol, which in a charged cell gives a BRMIX warning, as it starts from neutral atoms. Every run is a single point at a structure that r²SCAN relaxed in our DFT code, in a cell that a learned potential had quenched. A defect's structure is a minimum from a search about one site. It needn't be the lowest there, nor its charge the stable one. The cell has one defect for about 100 O, and a uniform background cancels any charge. Its O are matched to the perfect film's by the least movement, which also names any vacant site, and a distance from the defect is from the nearest of that site and its H. r²SCAN and LAK are meta-GGAs, and HSE06 is a screened hybrid. A hyperfine coupling, as ESR or ENDOR sees it, is between the cell's one unpaired electron and a nucleus, with the atoms at rest, scalar relativity and no spin–orbit coupling. It has an isotropic (Fermi contact) part and a dipolar one, and its principal values include both. The core's polarisation is included for O, and left out for the metals. The nuclear g-factors are 5.586 for ¹H, −0.758 for ¹⁷O, 1.231 for ¹¹⁵In, 1.344 for ⁶⁹Ga and 0.350 for ⁶⁷Zn, from PySCF's table. An atom's spin is that within its own sphere, so the atoms' spins add up to less than one, and H's small sphere holds only about 37% of a neutral H atom's. The spread is the share of the atoms over which the spin lies, by the participation ratio of their spins' sizes. The pattern's standard deviation is that in field of all the ESR lines together, resolved splittings included, from the couplings of all the cell's In, Ga and H, taken as those isotopes, over all directions, at a g of 2 and in a much greater field. It isn't one line's width, and where one nucleus gives most of it, ESR may see separate lines. In, Ga and Zn count as bonded to O within 2.65, 2.35 and 2.5 Å, and to H within 2.45, 2.2 and 2.25, and H to O within 1.3. Such a form is almost never the stable one, and many sites have none. Of about 2,100, 99% lay over the mean of the two neighbouring charges in HSE06, and a neutral H atom by 1.7 to 3.2 eV. In eight small radicals in r²SCAN, each element's largest principal values were on average within 3% of those of PySCF with all electrons. In another, whose spin lies in a p orbital of O, r²SCAN's isotropic part there was 50% too large, and HSE06's 4%. At a Zn with spin in its d shell, the core's term that is left out can exceed the isotropic coupling. In six defects' cells in r²SCAN, four k-points moved the largest isotropic coupling by at most 3%, though in three the gap closed, so a larger cell, which wasn't tried, might not hold the electron so. LAK's and HSE06's values are at r²SCAN's structure, and would differ at their own. No second code has repeated a film. Against the largest principal values at ten nuclei, of interstitial Zn in ZnSe, H in CaF₂, muonium in MgO and the radicals ZnH, GaO and InO, HSE06's median miss was 5%, with eight within 30%, which passes our bars of 15% and three quarters. r²SCAN's was 5%, and LAK's 6%. But the only Ga and In among them, in GaO and InO, were 46 and 68% too small in HSE06, 30 and 44% in r²SCAN, and 10 and 12% in LAK. We found no measured coupling of a vacancy, or in a film."], "members": [{"member": "cell 1, site 102, In 22 (3 O)", "note": "Its form is shallow in r²SCAN, and may ionise in a larger cell.", "r²SCAN": 2315.0, "LAK": 2373.0, "HSE06": 2448.0}, {"note": "Its form is shallow in r²SCAN, and may ionise in a larger cell. Its form relaxes to another structure in HSE06."}, {"member": "cell 5, site 141, In 42 (3 O)", "note": "Its form is shallow in r²SCAN, and may ionise in a larger cell. Its form is a separate and much higher structure.", "r²SCAN": 3968.0, "LAK": 4256.0, "HSE06": 4295.0}, {"member": "cell 5, site 150, In 6 (3 O and 1 H)", "note": "Its form is shallow in r²SCAN, and may ionise in a larger cell. Its form relaxes to another structure in HSE06.", "r²SCAN": 3365.0, "LAK": 3583.0, "HSE06": 3493.0}, {"member": "cell 5, site 156, In 30 (4 O)", "note": "Its form is shallow in r²SCAN, and may ionise in a larger cell.", "r²SCAN": 2027.0, "LAK": 2101.0, "HSE06": 2239.0}, {"note": "Its form is a separate and much higher structure. Its form relaxes to another structure in HSE06, and ionises."}, {"member": "cell 6, site 77, In 19 (4 O)", "note": "Its form is shallow in r²SCAN, and may ionise in a larger cell."}, {"note": "Its form is shallow in r²SCAN, and may ionise in a larger cell. Its form lies over another that a wider search found at its site.", "r²SCAN": 4454.0, "LAK": 4617.0, "HSE06": 4685.0}, {"note": "Its form is shallow in r²SCAN, and may ionise in a larger cell.", "r²SCAN": 4839.0, "LAK": 5118.0, "HSE06": 5174.0}, {"member": "cell 7, site 78, In 5 (3 O and 1 H)", "note": "Its form is shallow in r²SCAN, and may ionise in a larger cell. Its form lies over another that a wider search found at its site.", "r²SCAN": 2435.0, "LAK": 2535.0, "HSE06": 2604.0}, {"member": "cell 7, site 78, from a later search, In 32 (4 O)", "note": "Its form relaxes to another structure in HSE06."}]}]}